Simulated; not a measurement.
{"formula": "C11H17NO9Zn", "space_group": "P1", "property": "point defect", "of": {"defect": "C vacancy", "site": ["C", "1a", 0.3066, 0.137, 0.1564]}, "method": {"name": "r²SCAN+rVV10 supercell at one k-point, searched from several starting structures in PBEsol, corrected for its size, and set against HSE06's band edges", "program": "VASP 6.6.1, with our DFT code for the band edges and the permittivity, and pydefect 0.10.1 for the correction"}, "notes": ["Only the nearest neighbours are listed, so longer bonds may be left out.", "The remaining notes are on the crystal's structure and ground state.", "The gap in r²SCAN+rVV10 is typically 20 to 30% too narrow, by our tests."], "caution": "Some of these results are doubtful; see the notes after them.", "values": {"stable_charges": null, "transition_levels": null, "formation_energy_with_fermi_level_at_valence_band_top_eV": null, "formation_energy_with_fermi_level_in_mid_gap_eV": null}, "structure": {"cell": {"a": 8.612, "b": 9, "c": 9.802, "alpha": 85.94, "beta": 80.64, "gamma": 72.07}, "sites": [["N", "1a", -0.0016, 0.002, 0.0016], ["N", "1a", 0.1811, 0.2469, 0.1106], ["H", "1a", 0.0361, 0.5464, 0.0538], ["H", "1a", 0.0532, 0.9018, 0.2537], ["H", "1a", 0.1297, 0.4006, 0.2709], ["H", "1a", 0.1525, 0.2405, 0.0143], ["H", "1a", 0.1885, 0.6261, 0.7703], ["H", "1a", 0.1673, 0.9136, 0.7009], ["H", "1a", 0.2254, 0.1403, 0.5948], ["H", "1a", 0.2111, 0.734, 0.4205], ["H", "1a", 0.2577, 0.2456, 0.4698], ["H", "1a", 0.3059, 0.5334, 0.6407], ["H", "1a", 0.308, 0.896, 0.5748], ["H", "1a", 0.3489, 0.5982, 0.9262], ["H", "1a", 0.3625, 0.1748, 0.8725], ["H", "1a", 0.5003, 0.6843, 0.4993], ["H", "1a", 0.5005, 0.4248, 0.0998], ["H", "1a", 0.5065, 0.8536, 0.208], ["H", "1a", 0.5187, 0.0638, 0.3258], ["H", "1a", 0.5614, 0.9944, 0.7094], ["H", "1a", 0.5614, 0.3481, 0.592], ["H", "1a", 0.5986, 0.7677, 0.5735], ["H", "1a", 0.603, 0.9204, 0.4124], ["H", "1a", 0.6407, 0.2532, 0.9273], ["H", "1a", 0.677, 0.1173, 0.0681], ["H", "1a", 0.7212, 0.2547, 0.6576], ["H", "1a", 0.7109, 0.6713, 0.0398], ["H", "1a", 0.7542, 0.2782, 0.0559], ["H", "1a", 0.8614, 0.019, 0.8428], ["H", "1a", 0.8672, 0.8997, 0.5626], ["H", "1a", 0.8784, 0.58, 0.1993], ["H", "1a", 0.883, 0.4523, 0.0668], ["H", "1a", 0.9195, 0.6233, 0.5392], ["H", "1a", 0.951, 0.4618, 0.4672], ["H", "1a", 1.0084, 0.9818, 0.5355], ["H", "1a", 0.9876, 0.046, 0.0971], ["Zn", "1a", 0.064, 0.4217, 0.6876], ["Zn", "1a", 0.73, 0.1603, 0.424], ["C", "1a", 0.0632, 0.357, 0.2052], ["C", "1a", 0.1012, 0.8607, 0.9677], ["C", "1a", 0.1532, 0.8002, 0.2163], ["C", "1a", 0.1918, 0.7634, 0.076], ["C", "1a", 0.2425, 0.7047, 0.3123], ["C", "1a", 0.3066, 0.137, 0.1564], ["C", "1a", 0.3183, 0.6277, 0.0345], ["C", "1a", 0.3687, 0.5692, 0.2705], ["C", "1a", 0.4041, 0.531, 0.131], ["C", "1a", 0.4204, 0.026, 0.0526], ["C", "1a", 0.4347, 0.0636, 0.9112], ["C", "1a", 0.4666, 0.4626, 0.3717], ["C", "1a", 0.5202, 0.8838, 0.0988], ["C", "1a", 0.5484, 0.9612, 0.8179], ["C", "1a", 0.6339, 0.7819, 0.0053], ["C", "1a", 0.6501, 0.8201, 0.8644], ["C", "1a", 0.7292, 0.193, 0.9958], ["C", "1a", 0.7779, 0.7133, 0.7639], ["C", "1a", 0.8883, 0.0968, 0.9101], ["C", "1a", 0.9465, 0.2819, 0.2974], ["C", "1a", 0.9574, 0.2122, 0.8184], ["C", "1a", 0.9583, 0.4926, 0.1263], ["O", "1a", 0.0729, 0.2554, 0.8511], ["O", "1a", 0.1198, 0.8101, 0.8483], ["O", "1a", 0.1943, 0.9589, 0.6092], ["O", "1a", 0.2325, 0.5239, 0.7262], ["O", "1a", 0.2461, 0.2414, 0.57], ["O", "1a", 0.3278, 0.1296, 0.28], ["O", "1a", 0.4553, 0.5111, 0.493], ["O", "1a", 0.5112, 0.787, 0.5157], ["O", "1a", 0.5562, 0.3309, 0.3292], ["O", "1a", 0.6244, 0.0105, 0.3603], ["O", "1a", 0.6281, 0.2427, 0.6169], ["O", "1a", 0.7814, 0.7559, 0.6363], ["O", "1a", 0.8732, 0.5906, 0.8078], ["O", "1a", 0.8748, 0.3427, 0.411], ["O", "1a", 0.8907, 0.2707, 0.7143], ["O", "1a", 0.9077, 0.9768, 0.5041], ["O", "1a", 0.9146, 0.1665, 0.2549], ["O", "1a", 1.0076, 0.5273, 0.506]], "relaxed_in": "r²SCAN+rVV10", "starting_structure": "a measured one from the Crystallography Open Database"}, "ground_state": {"method": "r²SCAN+rVV10", "program": "our DFT code", "energy_above_hull_meV_per_atom": 110, "magnetic_order": "none"}, "notes_on_the_results": {"notes": ["Charges from +4 to −2 were calculated, in a supercell of 78 atoms whose images lie 8.6 Å apart. There, at one mean-value k-point, away from Γ, VASP relaxed 21 defect structures with PBEsol, and then, with r²SCAN+rVV10, the best at each charge that the defect held. A relaxation stops, often at its first step in the second functional, once it is predicted to gain under 4 meV more in the first or 8 meV in the second, and that gain is counted. One that runs out of steps may have up to 50 meV left. The size correction (after Kumagai and Oba) uses a static permittivity of 3.5 to 4.5 by axis. Of two sites it is on the one that is lowest at a charge of 0, by 0.57 eV in PBEsol. Its other charges were started only there, and on another site its levels may differ. Of the 22 sites that C has, only three were calculated.", "The band edges are HSE06's, by our DFT code, 4.4 eV apart. Aligned by the mean electrostatic potential, HSE06's valence-band top lies 0.59 eV below r²SCAN+rVV10's, and its conduction-band bottom 0.39 eV above r²SCAN+rVV10's, whose gap is 3.40 eV with the supercell's settings. Unless it is said below, a deep level stays put while those edges move, so its depth changes by that edge's shift.", "The defect's levels aren't settled, since at a charge of −2 a run didn't finish or didn't settle, and at a charge of +3 and +2 the whole cell rearranged. Started from the same rearrangement, the perfect supercell gains nothing that matters in PBEsol, so the rearrangement is the defect's own, and reaches too far for this cell.", "The study goes on without counting those runs of the defect, so none of the numbers below is settled. That leaves no calculated state at a charge of +3, +2 and −2, though one there may be stable. It may lie far lower, so any formation energy below may be far too high, and any charge beyond those that were calculated is a guess. As the Fermi level rises through the gap, the defect's charge goes from +1 to 0. (+1/0) lies 1.09 eV above the valence-band top and 3.29 eV below the conduction-band bottom.", "At a charge of 0, one O atom nearby moves 1.4 Å, into the empty site, and then has 1 C at 1.36 Å and 1 N at 1.46 Å. At a charge of +1, with one unpaired electron and 64% of the atoms' spin on one N and one O, one O atom nearby moves 1.5 Å, into the empty site, and then has 1 N at 1.33 Å and 1 C at 1.40 Å.", "Formation energy, not settled: 2.51 eV with the Fermi level in mid-gap (1.42 eV at the valence-band top and 2.51 eV at the conduction-band bottom), with a chemical potential, counted from the element at 0 K, of 0.00 eV for C, in equilibrium with elemental C, solid H₂O from the Materials Project and solid (NH₄)₂CO₃·H₂O from OQMD. By these energies the crystal can't form from H₂, N₂ and O₂ at 1000 K and 1 bar (−0.71 eV for H, −1.03 eV for N and −1.10 eV for O), so, of the growths that its competing phases allow, the one that needs the least of those gases is taken, whether or not it is the best. These energies put the crystal 110 meV per atom above its competing phases of other formulas, so it is taken as level with them, which narrows the chemical potentials' range or fixes them.", "At a charge of +1 the defect can capture an electron from the conduction-band bottom, which frees 3.29 eV. Its luminescence isn't settled, since its levels aren't, so these numbers are only for information. The atoms then move, by 2.8 amu^½ Å in mass-weighted distance, and give 1.12 eV to phonons, so the emission peaks at 2.17 eV. Of that relaxation, 0.29 eV is the correction for the cell's size, mostly for the ions' polarisation beyond it. The motion and its forces are only those within the cell. By the forces that set off that motion, the phonons' mean energy is 139 meV, and so the Huang–Rhys factor is 8.1. That makes the band 0.93 eV wide at half its height in the cold, and 0.93 eV at 300 K. The two states' parabolas cross 1.0 eV up, which is the classical barrier to capture without light. Any error in HSE06's gap passes into these energies.", "At a charge of +4, +3, +1 and −2 at least one starting structure didn't settle, or rearranged the whole cell, and is left out. It didn't settle on every site, so a lower one may have been missed.", "These further numbers aren't settled. A state at a charge of +2 isn't counted, since the whole cell rearranged. If it is counted, then by r²SCAN+rVV10's own states, at +2, +1 and 0, (+2/+1) lies 1.09 eV above the valence-band top."], "on_the_method": {"known_error": "This sort of defect wasn't checked systematically, but donors' levels deeper than 0.1 eV were 0.4 eV from measured ones on average, and anion vacancies' 0.6 eV; formation energies were 0.5 eV off for Schottky and Frenkel pairs, nearly all in halides, and a like calculation of neutral oxygen vacancies was 0.8 eV off."}}, "run_times": {"this_property": ["Our DFT code, r²SCAN single point, 2 runs (78 atoms): 19 s (18 k-points) and 51 s (64 k-points) on 16 vCPUs (AMD EPYC).", "Our DFT code, r²SCAN single point with band energies, 4 runs (78 atoms): from 34 s (36 k-points, bands at 4 k-points) to 66 s (18 k-points, bands at 68 k-points) on 16 vCPUs (AMD EPYC), summing to 3.3 min.", "Our DFT code, HSE06 single point (78 atoms, 8 k-points): 4.8 min on 32 vCPUs (AMD EPYC).", "Our DFT code, r²SCAN DFPT Γ-point phonons, permittivity and Born charges with their ground state (78 atoms, 18 k-points, further k-points of its own for the field's response): 12 min on 16 vCPUs (AMD EPYC).", "pydefect, finite-size charge corrections, 24 runs: 2 to 3 s each on 4 vCPUs, summing to 53 s.", "Its runs, timed or not, include those on the perfect crystal, and any on an element, but not those behind its hull of competing phases."]}}